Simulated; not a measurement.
{"material": "Rh(001) on Sr-ended SrHfO₃(101) (orthorhombic perovskite structure)", "family": "metal films on oxides and halides", "design": {"metal": "Rh(001)", "substrate": "SrHfO3(101):Sr"}, "interface": "Rh(001) on Sr-ended SrHfO₃(101) (orthorhombic perovskite structure)", "metal_structure": "fcc", "model": "A clean film on a clean face, at 0 K. It is strained to a common cell with at least six of its atoms to a layer, and never to a smaller one or a multiple of that, even where the two lattices match, so it usually meets the face at many different sites. The work of adhesion is the work to part them, or twice the metal's surface energy if that is less. The contact angle follows from it by the Young–Dupré equation.", "method": "r²SCAN+rVV10 with PAW at 450 eV, in the DFT code. The learned potential PET-MAD searched for the face's reconstruction and the film's placing, and DFT relaxed the lowest that it found, with the ceramic's lower half held and the film's outer layers rigid. There is no dipole correction. Each material's crystal and surface energy, and an insulator's band edges, were calculated once beforehand, and aren't among this design's timed runs.", "check_against_measurements": {"summary": "The work of adhesion was compared with published wetting, mostly read at second hand (Harding 1970, Ogino 1973, Li 1992, Gladkikh 2015, and others). Nearly all is of liquid drops, whose works were divided by 0.78, the median ratio of the liquids' measured tensions to the calculated surface energies. On 46 pairs, changes were 0.73 J/m² off, against 0.84 for predicting none, but changes of substrate alone were no better than predicting none, and Fe, Co and Ni on silica came out about 1 J/m² too low. So the least change is supported only for a change of metal. A single contact angle, fitted to all pairs, does better, at 0.60. Pairs that reacted in the laboratory were left out, though some are allowed here, such as Ti on MgO. The angle was not scored, and the height and the barrier are unchecked. Three pairs that were found later, on Y₂O₃ and BaTiO₃, were missed by 0.4 to 0.6 J/m², and leave those figures nearly as they are. Only 16 of the listed crystals were compared, so the rest are unchecked, as are films of Sb, Bi and compounds.", "properties": {"work of adhesion": {"bar": "missed, with an error in a change of 0.73 J/m² where at most 0.45 was allowed, and 73% of signs right where 80% were needed", "least_change_taken_as_resolved": "0.8 J/m²"}}, "failed": {"a work of adhesion's change between two substrates": "an error in a change of 0.68 J/m², against a bar of 0.45 and 0.60 for predicting no change"}}, "warnings": ["This face's ending names its highest atoms, or an ionic crystal's highest cation, which needn't make up its whole outer plane."], "work_of_adhesion_J_per_m2": 1.43, "work_to_part_J_per_m2": 1.43, "work_to_part_before_sides_relax_J_per_m2": 1.9, "work_to_part_by_PET_MAD_J_per_m2": 0.98, "given_back_as_sides_relax_J_per_m2": {"film": 0.32, "ceramic": 0.15}, "contact_angle_degrees": 122, "metal_surface_energy_J_per_m2": 3.08, "ceramic_surface_energy_mean_of_both_faces_J_per_m2": 1.5, "first_layer_above_highest_ceramic_atom_angstrom": 2.29, "first_layer_to_nearest_ceramic_atom": {"Rh–O": {"least_angstrom": 2.13, "mean_angstrom": 2.9, "film_atoms": 9, "film_atoms_near_the_least": 4, "near_means_within_angstrom": 0.35}, "Rh–Hf": {"least_angstrom": 4.16, "mean_angstrom": 4.66, "film_atoms": 9, "film_atoms_near_the_least": 4, "near_means_within_angstrom": 0.35}, "Rh–Sr": {"least_angstrom": 2.74, "mean_angstrom": 3.05, "film_atoms": 9, "film_atoms_near_the_least": 5, "near_means_within_angstrom": 0.35}}, "in_the_top_angstrom_of_a_cell_of_the_bare_face": "4 O and 4 Sr", "area_angstrom2": 66.4, "film_principal_strains": [0.015, 0.0129], "angle_as_laid_between_film_shortest_in_plane_bond_and_face_shortest_repeat_degrees": 0.0, "k_mesh": [3, 3, 1], "electron_barrier_with_HSE06_edges_eV": 2.76, "ceramic_HSE06_gap_on_its_mesh_eV": 5.88, "barrier_range_over_the_middle_atoms_eV": 0.37, "barrier_definition": "The bulk's HSE06 conduction edge, lined up on the electrostatic potential at the slab's middle atoms, less the slab's r²SCAN+rVV10 Fermi level. The range is the span of those atoms' line-ups. That span is between single sites of a thin, relaxed slab, and isn't the mean's error. In 173 test designs the innermost atoms alone moved the mean by at most about 0.25 eV.", "bulk_HSE06_and_r2SCAN_edges_seconds_on_16_CPUs": 79, "crystals": ["SrHfO₃ is indexed in Pnma, with a = 5.781 Å, b = 8.139 Å, c = 5.754 Å, as DFT relaxed it. It started from the Materials Project's entry mp-3378, which PET-MAD relaxed first."], "structure_relaxed_by_PET_MAD": {"cell_angstrom": [[0.0, 8.139, 0.0], [-8.156, 0.0, 0.0], [0.0, 0.0, 29.47]], "elements": ["O", "O", "O", "O", "Hf", "Hf", "Hf", "Hf", "O", "O", "O", "O", "Sr", "Sr", "O", "O", "O", "O", "Sr", "Sr", "O", "O", "O", "O", "Hf", "Hf", "Hf", "Hf", "O", "O", "O", "O", "Sr", "Sr", "O", "O", "O", "O", "Sr", "Sr", "O", "O", "O", "O", "Hf", "Hf", "Hf", "Hf", "O", "O", "O", "O", "Sr", "Sr", "O", "O", "O", "O", "Sr", "Sr", "Rh", "Rh", "Rh", "Rh", "Rh", "Rh", "Rh", "Rh", "Rh", "Rh", "Rh", "Rh", "Rh", "Rh", "Rh", "Rh", "Rh", "Rh", "Rh", "Rh", "Rh", "Rh", "Rh", "Rh", "Rh", "Rh", "Rh", "Rh", "Rh", "Rh", "Rh", "Rh", "Rh", "Rh", "Rh", "Rh"], "positions_angstrom": [[-6.122, 2.038, 5.5], [-4.033, 4.129, 5.71], [-4.033, 8.087, 5.711], [-1.865, 6.107, 5.634], [-6.05, 0.064, 5.914], [-2.015, 8.111, 5.94], [-2.015, 4.103, 5.939], [-6.05, 4.012, 5.914], [-2.011, 2.037, 6.118], [-8.111, 0.047, 6.132], [-8.111, 4.029, 6.132], [-6.13, 6.108, 6.062], [-4.105, 6.106, 7.646], [-8.143, 6.106, 7.68], [-5.843, 3.756, 7.849], [-5.844, 0.319, 7.849], [-2.254, 7.852, 7.866], [-2.255, 4.36, 7.866], [-8.049, 2.038, 7.774], [-3.907, 2.037, 7.86], [-1.764, 2.035, 9.518], [-8.105, 4.385, 9.659], [-8.106, 7.824, 9.66], [-5.722, 6.105, 9.631], [-1.977, 0.008, 9.923], [-6.075, 0.005, 9.916], [-6.074, 4.066, 9.916], [-1.978, 4.063, 9.923], [-6.416, 2.035, 10.115], [-4.029, 0.302, 10.154], [-4.029, 3.768, 10.154], [-2.215, 6.104, 10.237], [0.011, 6.105, 11.821], [-4.147, 6.105, 11.832], [-1.721, 3.747, 11.949], [-1.721, 0.329, 11.949], [-6.309, 7.92, 11.948], [-6.31, 4.288, 11.949], [-3.942, 2.037, 11.998], [-8.01, 2.038, 12.04], [-5.834, 2.036, 13.85], [-4.011, 4.309, 13.673], [-4.012, 7.902, 13.672], [-1.682, 6.107, 13.705], [-6.056, 8.117, 14.037], [-6.055, 4.095, 14.037], [-1.993, -0.01, 14.0], [-1.993, 4.084, 14.001], [-2.214, 2.038, 14.25], [-8.093, 0.233, 14.245], [-8.093, 3.837, 14.245], [-6.316, 6.106, 14.127], [-4.07, 6.107, 15.754], [-0.086, 6.106, 15.829], [-5.7, 4.087, 16.064], [-5.697, -0.008, 16.062], [-2.212, 7.826, 16.032], [-2.206, 4.397, 16.033], [-8.178, 2.033, 15.906], [-4.078, 2.033, 15.906], [-10.745, 10.183, 18.501], [-8.075, 10.184, 18.653], [-13.569, 10.18, 18.527], [-10.674, 7.588, 18.121], [-8.066, 7.512, 18.496], [-13.625, 7.579, 18.138], [-10.675, 12.777, 18.123], [-8.068, 12.854, 18.498], [-13.636, 12.776, 18.132], [-12.153, 11.606, 20.156], [-9.486, 11.594, 20.271], [-6.678, 11.586, 20.284], [-12.151, 8.765, 20.158], [-9.484, 8.775, 20.271], [-6.679, 8.781, 20.284], [-12.152, 6.116, 19.919], [-9.501, 6.116, 20.15], [-6.628, 6.114, 20.137], [-10.798, 10.184, 22.076], [-8.079, 10.184, 22.076], [-13.516, 10.184, 22.076], [-10.798, 7.471, 22.076], [-8.079, 7.471, 22.076], [-13.516, 7.471, 22.076], [-10.798, 12.897, 22.076], [-8.079, 12.897, 22.076], [-13.516, 12.897, 22.076], [-12.157, 11.541, 23.97], [-9.438, 11.541, 23.97], [-6.72, 11.541, 23.97], [-12.157, 8.828, 23.97], [-9.438, 8.828, 23.97], [-6.72, 8.828, 23.97], [-12.157, 6.114, 23.97], [-9.438, 6.114, 23.97], [-6.72, 6.114, 23.97]]}, "structure_relaxed_by_DFT": {"cell_angstrom": [[0.0, 8.139, 0.0], [-8.156, 0.0, 0.0], [0.0, 0.0, 29.47]], "elements": ["O", "O", "O", "O", "Hf", "Hf", "Hf", "Hf", "O", "O", "O", "O", "Sr", "Sr", "O", "O", "O", "O", "Sr", "Sr", "O", "O", "O", "O", "Hf", "Hf", "Hf", "Hf", "O", "O", "O", "O", "Sr", "Sr", "O", "O", "O", "O", "Sr", "Sr", "O", "O", "O", "O", "Hf", "Hf", "Hf", "Hf", "O", "O", "O", "O", "Sr", "Sr", "O", "O", "O", "O", "Sr", "Sr", "Rh", "Rh", "Rh", "Rh", "Rh", "Rh", "Rh", "Rh", "Rh", "Rh", "Rh", "Rh", "Rh", "Rh", "Rh", "Rh", "Rh", "Rh", "Rh", "Rh", "Rh", "Rh", "Rh", "Rh", "Rh", "Rh", "Rh", "Rh", "Rh", "Rh", "Rh", "Rh", "Rh", "Rh", "Rh", "Rh"], "positions_angstrom": [[-6.122, 2.038, 5.5], [-4.033, 4.129, 5.71], [-4.033, 8.087, 5.711], [-1.865, 6.107, 5.634], [-6.05, 0.064, 5.914], [-2.015, 8.111, 5.94], [-2.015, 4.103, 5.939], [-6.05, 4.012, 5.914], [-2.011, 2.037, 6.118], [-8.111, 0.047, 6.132], [-8.111, 4.029, 6.132], [-6.13, 6.108, 6.062], [-4.105, 6.106, 7.646], [-8.143, 6.106, 7.68], [-5.843, 3.756, 7.849], [-5.844, 0.319, 7.849], [-2.254, 7.852, 7.866], [-2.255, 4.36, 7.866], [-8.049, 2.038, 7.774], [-3.907, 2.037, 7.86], [-1.764, 2.035, 9.518], [-8.105, 4.385, 9.659], [-8.106, 7.824, 9.66], [-5.722, 6.105, 9.631], [-1.977, 0.008, 9.923], [-6.075, 0.005, 9.916], [-6.074, 4.066, 9.916], [-1.978, 4.063, 9.923], [-6.416, 2.035, 10.115], [-4.029, 0.302, 10.154], [-4.029, 3.768, 10.154], [-2.215, 6.104, 10.237], [0.004, 6.105, 11.799], [-4.153, 6.106, 11.816], [-1.724, 3.738, 11.941], [-1.724, 0.334, 11.941], [-6.315, 7.91, 11.944], [-6.315, 4.302, 11.944], [-3.951, 2.036, 11.99], [-8.015, 2.036, 12.029], [-5.853, 2.037, 13.826], [-4.025, 4.314, 13.657], [-4.026, 7.898, 13.657], [-1.696, 6.106, 13.672], [-6.068, 8.115, 14.019], [-6.068, 4.097, 14.019], [-2.008, -0.014, 13.971], [-2.008, 4.087, 13.971], [-2.226, 2.037, 14.23], [-8.105, 0.234, 14.23], [-8.105, 3.84, 14.231], [-6.334, 6.106, 14.146], [-4.09, 6.107, 15.73], [-0.135, 6.107, 15.796], [-5.673, 4.064, 16.042], [-5.674, 0.01, 16.042], [-2.225, 7.801, 16.001], [-2.225, 4.413, 16.001], [-8.194, 2.037, 15.873], [-4.087, 2.036, 15.871], [-10.745, 10.179, 18.487], [-8.071, 10.18, 18.611], [-13.562, 10.18, 18.514], [-10.656, 7.597, 18.102], [-8.065, 7.509, 18.482], [-13.65, 7.591, 18.11], [-10.655, 12.761, 18.102], [-8.065, 12.85, 18.482], [-13.65, 12.768, 18.11], [-12.144, 11.62, 20.118], [-9.479, 11.588, 20.239], [-6.674, 11.581, 20.255], [-12.145, 8.739, 20.118], [-9.48, 8.771, 20.238], [-6.674, 8.778, 20.255], [-12.142, 6.11, 19.999], [-9.51, 6.11, 20.112], [-6.608, 6.11, 20.1], [-10.791, 10.18, 22.048], [-8.072, 10.18, 22.048], [-13.509, 10.18, 22.048], [-10.791, 7.467, 22.048], [-8.072, 7.467, 22.048], [-13.509, 7.467, 22.048], [-10.791, 12.893, 22.048], [-8.072, 12.893, 22.048], [-13.509, 12.893, 22.048], [-12.15, 11.536, 23.942], [-9.431, 11.536, 23.942], [-6.712, 11.536, 23.942], [-12.15, 8.823, 23.942], [-9.431, 8.823, 23.942], [-6.712, 8.823, 23.942], [-12.15, 6.11, 23.942], [-9.431, 6.11, 23.942], [-6.712, 6.11, 23.942]]}, "run_times": ["search of a film's placings with PET-MAD (96 atoms): 70 s on 16 vCPUs (AMD EPYC).", "r²SCAN+rVV10 relaxation of a slab, 5 runs (36 to 96 atoms): 26 to 262 s each on 16 vCPUs (AMD EPYC, Intel Xeon).", "r²SCAN+rVV10 levels of a slab (96 atoms): 83 s on 16 vCPUs (Intel Xeon)."]}